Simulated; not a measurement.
{"formula": "ZnAl2SeS3", "space_group": "P1", "property": "surface energy and band edges", "of": {"face": "(0 1 0)", "terminations": ["Se, with Zn at 0.65 Å beneath it as cut", "S, with Al at 0.58 Å, S at 1.12 Å and Al at 1.71 Å beneath it as cut"]}, "method": {"name": "r²SCAN on a slab", "program": "dft"}, "notes": ["The cut breaks 3.2 Al–Se (2.39 Å) and 3.2 Zn–S (2.36 Å) bonds per nm², for the two new faces together.", "The slab's two sides differ, so its energy and stress are their means, and any pair of numbers is in the order of the terminations.", "The slab is bare and stoichiometric. A learned potential (PET-OMat) chose its cut.", "The remaining notes are on the crystal's structure and ground state.", "The gap in r²SCAN is typically 20 to 30% too narrow, by our tests."], "caution": "Some of these results are doubtful; see the notes after them.", "structure": {"cell": {"a": 5.372, "b": 5.39, "c": 6.426, "alpha": 113.88, "beta": 114.01, "gamma": 90.69}, "sites": [["Zn", "1a", 0, 0, 0], ["Al", "1a", 0.5086, 0.491, 0.0001], ["Al", "1a", 0.7641, 0.2562, 0.5094], ["Se", "1a", 0.3849, 0.8654, 0.2738], ["S", "1a", 0.1333, 0.1308, 0.7469], ["S", "1a", 0.6261, 0.6108, 0.747], ["S", "1a", 0.875, 0.3784, 0.2555]], "relaxed_in": "r²SCAN", "starting_structure": "a calculated one from the Open Quantum Materials Database", "slab": {"atoms": 35, "thickness_A": 24.1, "surface_cell": {"a": 5.37, "b": 6.43, "gamma": 66.0}}}, "values": {"mean_surface_energy_J_per_m2": null, "ionisation_energy_eV": null, "electron_affinity_eV": null}, "ground_state": {"method": "r²SCAN", "program": "dft", "energy_above_hull_meV_per_atom": 8, "magnetic_order": "none"}, "notes_on_the_results": {"notes": ["As cut, the slab has an electric field inside, from a polar cut or from charge that passes between its sides, and it wasn't relaxed. Another termination of this face needn't have one. Such a field tilts a slab's levels, and makes its energy depend on its thickness. So its figures are unreliable, and none is given as a value."], "on_the_method": {"known_error": "None applies, since it gives no value."}}, "run_times": {"this_property": ["The learned potential PET-OMat, first guess at the structure, which DFT may not use (7 atoms): 7 s on 4 vCPUs (AMD EPYC).", "The learned potential PET-OMat, screening and relaxations of candidate slabs, 6 runs (at most 128 atoms): from 50 s (1 face) to 3.7 min (14 faces) on 16 vCPUs, summing to 8.5 min.", "r²SCAN single point, 25 runs: from 8 s (42 atoms, 6 k-points, cell with vacuum) to 4.2 min (56 atoms, 66 k-points, cell with vacuum) on 16 vCPUs, summing to 24 min.", "r²SCAN single point, 7 runs: from 14 s (7 atoms, 96 k-points) to 28 s (14 atoms, 56 k-points) on 4 vCPUs (Intel Xeon), summing to 2.4 min.", "r²SCAN relaxation in a fixed cell, 4 runs (6 k-points, cell with vacuum): from 37 s (42 atoms, 7 steps) to 2.1 min (84 atoms, 8 steps) on 16 vCPUs (Intel Xeon), summing to 4.8 min.", "r²SCAN single point with band energies, 2 runs (8 k-points, cell with vacuum): 69 s (84 atoms, bands at 17 k-points) and 1.7 min (56 atoms, bands at 22 k-points) on 16 vCPUs.", "r²SCAN single point with band energies, 2 runs (7 atoms, bands at 1 k-point): 8 s (45 k-points) and 11 s (4×4×4 k-mesh) on 4 vCPUs (Intel Xeon).", "HSE06 single point with band energies (7 atoms, 45 k-points, bands at 3 k-points): 14 s on 16 vCPUs (Intel Xeon).", "HSE06 single point, 2 runs (cell with vacuum): 56 s (56 atoms, 2 k-points) and 2.8 min (42 atoms, 6 k-points) on 16 vCPUs (Intel Xeon).", "Together these used 12 vCPU-hours.", "These runs were for 7 cuts of its faces together."]}}